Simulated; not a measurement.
{"formula": "KCe2CuS4", "space_group": "Cmcm", "property": "refractive index and optical absorption", "method": {"name": "r²SCAN by independent particles, moved to HSE06's gap, without excitons, local fields, phonons or spin–orbit coupling", "program": "dft", "known_error": "We have no test on magnets, and in our tests on 54 other crystals with direct gaps over 1.2 eV, it missed the refractive index measured below the gap by 3% on average."}, "notes": ["Spin–orbit coupling, which is left out, splits a partly filled f shell, and may change the gap and this spectrum markedly.", "The onsets share the error of HSE06's gap. We have no test on such magnets, and in our tests on 44 magnetic insulators of 3d metals HSE06 missed the measured gap by 0.7 eV on average.", "The remaining notes are on the crystal's structure and ground state.", "r²SCAN leaves the 4f electron of trivalent Ce at the Fermi level, which can make an insulator a metal. A partly filled 4f shell has several states in r²SCAN, and a calculation can end in one that is up to 0.1 eV per atom above the lowest.", "Beside the open 4f shell of trivalent Ce, Eu or Yb, the gap in r²SCAN usually opens at the 4f levels, and was 4 to 8 times too narrow in our tests on five oxides.", "r²SCAN can choose the wrong magnetic order, or give one to a crystal that really has none."], "caution": "Some of these results are doubtful; see the notes after them.", "values": {"refractive_index_at_long_wavelengths": 2.24, "electronic_permittivity": 5.0, "refractive_index_at_589_nm": 2.37, "refractive_index_at_589_nm_by_polarisation": {"along a": 2.34, "along b": 2.31, "along c": 2.44}, "birefringence_at_long_wavelengths": 0.114, "birefringence_at_589_nm": 0.127, "abbe_number": null, "onset_of_direct_absorption_at_1_per_μm_eV": 2.73, "onset_above_band_gap_eV": 0.68, "onset_of_direct_absorption_at_10_per_μm_eV": 4.18, "direct_absorption_at_589_nm_per_μm": 0.15, "efficiency_of_an_ideal_solar_cell_0.5_μm_thick_by_direct_absorption_percent": 11.7}, "structure": {"cell": {"a": 4.109, "b": 14.002, "c": 14.037}, "sites": [["K", "4c", 0, 0.1056, 0.25], ["Ce", "8f", 0, 0.3654, 0.0612], ["Cu", "4c", 0, 0.8357, 0.25], ["S", "4a", 0, 0, 0], ["S", "4c", 0, 0.4263, 0.25], ["S", "8f", 0, 0.2622, 0.6158]], "relaxed_in": "r²SCAN", "starting_structure": "a calculated one, made by putting other elements into a structure from the Materials Project or the Crystallography Open Database and relaxing it with the learned potential PET-OMat"}, "ground_state": {"method": "r²SCAN", "program": "dft", "energy_above_hull_meV_per_atom": 0, "magnetic_order": "antiferromagnetic", "kind_of_order_is_decided_in_this_method": false}, "notes_on_the_results": {"notes": ["Every transition is moved up by 1.74 eV, which makes the least direct gap 2.10 eV, as in HSE06. The band gap in HSE06 is 2.05 eV, and without phonons nothing is absorbed between the two.", "The transition across r²SCAN's least direct gap is forbidden or nearly so: its Kane energy 2|p|²/m is under 0.01 eV. The first transition at that point whose mean Kane energy is 1 eV or more lies 2.60 eV higher.", "Direct absorption that is under 1 per μm, but can still matter in a thick piece, begins at the least direct gap of 2.10 eV.", "Some polarisation reaches 1 per μm at 2.16 eV, and at 2.77 eV all of them do, a spread of 0.60 eV. By axis, it is first reached at 2.72 eV along a, 2.16 eV along b and 2.73 eV along c. In between, the strongest absorption falls back to 0.57 per μm, at 2.69 eV.", "Up to 9 eV, the mean ε₂, smoothed by 0.1 eV, has peaks of 5.4 at 5.6 eV and 5.9 at 7.5 eV.", "Light of 589 nm lies above the direct gap, so the index there is the real part of a complex one, which we haven't tested and which can change fast with the wavelength. The mean index rises by 0.0583 from 656 to 486 nm, for an Abbe number of 23.5, which doesn't count, since the crystal absorbs at or near those wavelengths.", "Sunlight (AM1.5G) offers 13.4 mA/cm² above the band gap of 2.05 eV, of which a film 500 nm thick on a mirror, with no reflection at its front, absorbs 7.3 by direct transitions. With only the radiative loss of a perfect absorber with that gap, a film's efficiency would be 11.7%. That is as uncertain as the absorption near the edge.", "The shift exceeds the gap that it corrects, so the strength of the absorption near the edge is uncertain. Where that absorption is strong, the index is uncertain too, even at long wavelengths. In a magnet one shift for all transitions is crude, and those within an ion's own shell, which colour many such crystals, are missing. r²SCAN misplaces the f levels of Ce, so the transitions from or to them are unreliable.", "The order of its spins splits polarisations that the given structure makes alike, so the spread of the onsets is unsure, and the birefringence may owe something to that order.", "The remaining notes are on the crystal's structure and ground state.", "The magnetic order is undecided, since the lowest states are too close to rank with confidence.", "The gap depends on the order: in r²SCAN and on the same k-points, another state, with a net moment of 2.0 μB per formula unit, has a gap that is 0.12 eV narrower."]}, "run_times": {"this_property": ["HSE06 single point with band energies (32 atoms, 12 k-points, bands at 7 k-points, spin-polarised): 23 min on 32 vCPUs (Intel Xeon).", "r²SCAN single point with independent-particle optics, 2 runs (32 atoms, 48 k-points, spin-polarised): 3.9 min (1 k-point for the optics, 136 empty bands) and 1.9 h (242 empty bands, k·p interpolation between the k-points) on 16 vCPUs (Intel Xeon).", "Together these used 43 vCPU-hours."]}}